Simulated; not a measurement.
{"formula": "CeNi2", "space_group": "Fd-3m", "property": "optical response and colour of a metal", "method": {"name": "r²SCAN", "program": "dft", "known_error": "In our tests on 21 metals, its reflectance near 633 nm missed the measured one by 4 percentage points in the median, but by 19 to 28 in copper, TiN and AuAl₂, and in an earlier test by 38 in VN."}, "notes": ["The spectrum is that of independent particles, without local fields or spin–orbit coupling. The free electrons' damping isn't calculated, but taken as 0.1 eV. The transitions between bands are smeared by 0.1 eV, and their lifetimes, which would smooth peaks and dips, are left out.", "A reflectance is a flat surface's at normal incidence, and the colour is that of its mirror reflection in daylight. They and ε are means over polarisations. The film is free-standing and has that mean ε, and the sunlight is AM1.5G. The sphere is far smaller than the wavelength, and a value for a range is a mean over photon energy. The dip is the lowest clear local minimum from 390 to 750 nm, and its place is only rough.", "Correlation, which makes the electrons of a narrow f band heavier, is left out, so the real plasma energies are probably lower. r²SCAN misplaces the f levels of Ce, so the transitions from or to them are unreliable.", "The lowest plasmon is taken as the first energy at which ε₁ rises through zero with an ε₂ under 2, or under 5 if that zero is sharp. The strongest peak of energy loss can lie far higher. Over 8 eV ε₁ often grazes zero, so the plasmon can be many eV wide, and another zero could have counted. Its energy hasn't been tested against measurement.", "The remaining notes are on the crystal's structure and ground state.", "r²SCAN leaves the 4f electron of trivalent Ce at the Fermi level, which can make an insulator a metal. A partly filled 4f shell has several states in r²SCAN, and a calculation can end in one that is up to 0.1 eV per atom above the lowest."], "structure": {"origin_choice": 2, "cell": {"a": 7.122}, "sites": [["Ce", "8a", 0.125, 0.125, 0.125], ["Ni", "16d", 0.5, 0.5, 0.5]], "relaxed_in": "r²SCAN", "starting_structure": "a measured one from the Crystallography Open Database"}, "values": {"unscreened_plasma_energy_of_free_electrons_eV": 2.93, "lowest_plasmon_eV": 13.66, "interband_onset_eV": null, "reflectance_percent": {"450 nm": 61, "550 nm": 66, "633 nm": 60, "650 nm": 58}, "permittivity_at_633_nm": {"ε1": 9.7, "ε2": 36}, "dip_in_reflectance": {"wavelength_nm": 460, "reflectance_percent": 61}, "interband_ε2": {"0.5 eV": 68, "0.75 eV": 82, "1 eV": 76, "1.25 eV": 35, "1.5 eV": 31, "2 eV": 38, "3 eV": 23, "5 eV": 8.6}, "colour_CIELAB": {"L*": 84, "a*": -3, "b*": 2, "C*": 3}, "sunlight_absorbed_by_an_opaque_piece_percent": 36, "daylight_through_a_10_nm_film_percent": 11, "absorption_of_a_small_sphere_in_water_um2_per_um3": {"400 to 700 nm": 9.0, "700 to 1350 nm": 3.8}, "mean_interband_ε2_from_800_to_2500_nm": 60}, "ground_state": {"method": "r²SCAN", "program": "dft", "energy_above_hull_meV_per_atom": 35, "magnetic_order": "none"}, "notes_on_the_results": {"notes": ["The mean ε₁ first rises through zero at 0.29 eV, but with an ε₂ of 107 that is too damped to count as a plasmon. The lowest zero that is sharp, or has little loss, is the plasmon at 13.66 eV.", "Up to 8 eV, the mean ε₂ of the transitions between bands has local peaks of 93 at 0.8 eV and 41 at 2.1 eV. It is already over 1 at 0.3 eV, the lowest energy that is looked at, so no onset is given. A clear window, in which it stays under 1 just above the plasmon, is looked for only where the plasmon lies under 5 eV.", "The absorption of a small sphere of it in water has no strong, clear peak between 0.5 and 5 eV, but rises to 61 μm² per μm³ by 5 eV. The sphere's plasmon needs ε₁ near −3.5 and a small ε₂."]}, "run_times": {"this_property": ["r²SCAN single point with independent-particle optics (6 atoms, 9×9×9 k-mesh, 73 empty bands): 3.0 min on 4 vCPUs (AMD EPYC)."]}}